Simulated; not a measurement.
{"formula": "K3Sc2NpS6", "space_group": "C2/m", "property": "orbital make-up of the electronic states", "method": {"name": "r²SCAN, with Löwdin's projections of the states", "program": "our DFT code", "known_error": "In our tests on 61 crystals, our DFT code and VASP agreed within 0.05 eV on a centre and 1 point on a share nine times in ten, but another choice of orbitals often changes a share by 10 to 60% of itself, and typically moves a centre by 0.1 eV, or by 0.3 for an early metal's d and 0.7 for a metal's p."}, "notes": ["Our DFT code projects the states on free atoms' orbitals, made orthogonal by Löwdin's method, and our own script averages over energy, so counts and shares are approximate.", "A shell's centre is the mean energy of the middle 80% of its filled states, over all its element's atoms, and its marks are the means around their 10% and 90% points. Its count includes its share of the bonds, so a formally empty shell has one too.", "Energies are from the valence-band top, and states are counted down to −12 eV, or −17 for K 3p, Sc 3d, Np 6d and S 3p. A shell may have gaps between its marks, so its centre is a mean and needn't be a level. Weight in a distant band can pull a mark far out, and the centre too.", "In reality the 5f states of Np are much changed by spin–orbit coupling and by correlation, which are left out, so their figures are only a rough guide.", "The shares of the highest filled and the lowest empty state are means over any states that are degenerate with them. Those within 0.3 eV can differ, since a flatter band nearby can outweigh that state.", "The rest of the states lies in shells that aren't named, such as most elements' outer s, or in no orbital, as between the atoms. Most metals' empty p shells aren't projected on, so their neighbours' counts and shares take in part of that weight.", "The d shells of Sc and Np are wide enough to take in part of the neighbours' states, so their weight in the filled states can be too high.", "The remaining notes are on the crystal's structure and ground state.", "A partly filled 5f shell has several states in r²SCAN, and a calculation can end in one that is up to 0.1 eV per atom above the lowest, with another gap and another ranking of the magnetic orders.", "The ground state's moments on neptunium are the spins alone, without the orbital moments that spin–orbit coupling brings. The real moments on neptunium, and their order, may be quite different, or they may vanish.", "r²SCAN puts the filled 5f levels of neptunium too high and the empty ones too low, so the real gap may be much wider than r²SCAN's.", "r²SCAN can choose the wrong magnetic order, or give one to a crystal that really has none."], "values": {"filled_shells": {"K 3p": {"electrons_per_atom": 6.0, "centre_eV": -14.57, "lower_mark_eV": -14.8, "upper_mark_eV": -14.3}, "Sc 3d": {"electrons_per_atom": 1.5, "centre_eV": null, "lower_mark_eV": null, "upper_mark_eV": -2.2}, "Np 6d": {"electrons_per_atom": 2.0, "centre_eV": null, "lower_mark_eV": null, "upper_mark_eV": -2.8}, "Np 5f": {"electrons_per_atom": 4.2, "centre_eV": -0.35, "lower_mark_eV": -2.1, "upper_mark_eV": -0.1}, "S 3p": {"electrons_per_atom": 4.9, "centre_eV": -3.14, "lower_mark_eV": -4.3, "upper_mark_eV": -2.1}}, "shares_within_0.3_eV_of_the_valence_band_top_percent": {"Np 5f": 88, "S 3p": 7, "Sc 3d": 4, "the rest": 1}, "shares_within_0.3_eV_of_the_conduction_band_bottom_percent": {"Sc 3d": 60, "Np 6d": 17, "S 3p": 7, "Np 5f": 3, "the rest": 13}, "shares_of_the_highest_filled_state_percent": {"Np 5f": 86, "S 3p": 9, "Sc 3d": 3, "the rest": 1}, "shares_of_the_lowest_empty_state_percent": {"Sc 3d": 57, "Np 6d": 22, "S 3p": 6, "the rest": 16}}, "structure": {"cell": {"a": 6.838, "b": 11.819, "c": 7.636, "beta": 107.28}, "sites": [["K", "2a", 0, 0, 0], ["K", "4g", 0, 0.3358, 0], ["Sc", "4h", 0, 0.1662, 0.5], ["Np", "2d", 0, 0.5, 0.5], ["S", "4i", 0.214, 0, 0.6966], ["S", "8j", 0.2426, 0.3244, 0.6972]], "relaxed_in": "r²SCAN", "starting_structure": "a calculated one from the Alexandria database"}, "ground_state": {"method": "r²SCAN", "program": "our DFT code", "energy_above_hull_meV_per_atom": 15, "magnetic_order": "antiferromagnetic"}, "notes_on_the_results": {"notes": ["Part of Sc 3d lies far down, among the s bands, which pull its lower mark down to −9.4 eV, and can pull its centre too, which comes out at −3.56 eV, so neither is given as a value.", "Part of Np 6d lies far down, among the s bands, which pull its lower mark down to −12.9 eV, and can pull its centre too, which comes out at −5.19 eV, so neither is given as a value.", "The highest energy at which K 3p holds most of the states is −14.41 eV, and the next band begins 0.75 eV above that."]}, "run_times": {"this_property": ["Our DFT code, r²SCAN single point with density of states (24 atoms, 60 k-points, 360-point k-mesh for the density of states, spin-polarised): 3.0 min on 16 vCPUs (Intel Xeon)."]}}